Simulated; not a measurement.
{"film": "organosilicate glass (SiCOH) with CH₂ as a quarter of its bridges", "guest": "Au", "charge": "0", "method": "Plane-wave PAW DFT in our DFT code, at Γ, in fixed periodic cells with one added atom of the guest. Many starts were proposed by a learned potential, and r²SCAN found every structure here, with a cutoff of 330 eV, coarse grids and a held total spin. Energies are single points at those structures, with a free spin and the program's search for lower electronic states, in r²SCAN, r²SCAN+rVV10 and PBEsol at 570 eV, and in HSE06 and DD-PBE0 at 510 eV. (The cutoffs are smooth, and the program's warnings quote their upper ends, 10% higher.) Another method may prefer another site, spin or path than r²SCAN's. DD-PBE0 is PBE0 with 1/ε∞ of exact exchange, here 0.44. A full shell with a wide gap was tested for a magnetic state only in r²SCAN. There is no spin–orbit coupling, and no thermal or zero-point term. A cell's highest filled and lowest empty Kohn–Sham levels are given where they lie at the guest, shifted for its images, which can put them outside the gap.", "cells": "The film is modelled by 5 periodic cells, with no surface, which were chosen from 12 for a low energy and a wide gap. Each was built from chosen groups, with no dangling bond, by Wooten, Winer and Weaire's bond switching on our own rough springs, at a chosen 1.75 g/cm³, so its chemistry is assumed, and a deposited film has more defects. The learned potential PET-MAD-S 1.6 then relaxed each, with or without a brief anneal, and kept whichever of 50 or more local disturbances lowered it, and r²SCAN+rVV10 relaxed it to zero stress. This record uses 3 of them.", "check_against_measurements": "This film and charge haven't been checked. In the method's main check, which it missed, singly charged ions' barriers in SiO₂ and As₂Se₃ were about a quarter too low. Six looser comparisons were from 56% too low to 31% too high, and four disputed or doubtful measurements were missed by factors of 2 to 9.", "known_errors": "Cells' barriers scatter by a median 21% of their mean. A missed chain leaves a barrier too high, and a missed site too low. Searched twice as hard from another seed, 11 barriers under 2.8 eV moved by a mean of 7% (37% at worst). Higher ones are usually too high: 11 moved by a mean of 12% (39% at worst), mostly downwards. The RPA, at r²SCAN's structures, differed from 113 full shells' barriers by a mean of 4%, and VASP's r²SCAN from 14 barriers by 1%. In cells four times as large, 9 barriers at charge +1 moved by a mean of 1.4%, and 3 other saddles weren't found again. Real films have rarer and deeper traps, and other defects, than a few small cells do.", "film_alone": {"atoms_in_a_cell": {"Si": 32, "C": 16, "O": 48, "H": 32}, "density_g_per_cm3": 1.85, "r²SCAN_permittivity_at_Γ_as_a_median_of_three_cells": {"static": 3.51, "optical": 2.25}, "gap_at_Γ_eV": {"r²SCAN": 5.6, "r²SCAN+rVV10": 5.43, "PBEsol": 5.04, "HSE06": 6.34, "DD-PBE0": 8.67}}, "definitions": "A cell's barrier is the highest top on the lowest chain of hops found that takes the guest from its lowest site to a site at least 10 Å away, and counts from the lowest site. The search, in r²SCAN, pulled the guest from the low sites in many directions, ran elastic bands between some of them, converged the saddles that mattered, and relaxed to both sides of each. The other methods were run only at the first site and r²SCAN's one or two highest tops, so they can miss their own highest. It's that atom's own barrier, with no field and no other defect. The charge is the whole cell's, and the barrier has no correction for its images. The film's strain energy is that of its atoms as they stand, with the guest taken away, over the untouched film. Its lasting change compares the last site with the first, each emptied and relaxed. Two of the film's atoms count as bonded up to 0.33 Å over their covalent radii's sum, unless both are Si, Ge, B or P and they share two or more N, O or C neighbours. A bond is listed as broken or made only if their distance also changes by over 0.5 Å, and a metal's contacts with metals, Si or Ge aren't listed.", "this_charge's_mean_energy_over_the_stablest_at_mid-gap_eV": {"r²SCAN": 0.48, "HSE06": 0.15}, "mean_barrier_eV": {"r²SCAN": 0.64, "r²SCAN+rVV10": 0.63, "PBEsol": 0.5, "HSE06": 0.67, "DD-PBE0": 0.68}, "methods_spread_percent_of_r²SCAN's": 28, "methods_agree_on_the_cells'_order": true, "rates": {"about": "log₁₀ of the rate a second of such a move, from each method's mean barrier, with an assumed prefactor of 10¹³ a second, no field, and the film and the charge unchanged. An error of 0.2 eV is 1.5 powers of ten at 400 °C.", "100 °C": {"r²SCAN": 4.4, "r²SCAN+rVV10": 4.5, "PBEsol": 6.2, "HSE06": 4.0, "DD-PBE0": 3.8, "r²SCAN's_slowest_and_fastest_cells": [-1.1, 9.0]}, "400 °C": {"r²SCAN": 8.2, "r²SCAN+rVV10": 8.3, "PBEsol": 9.3, "HSE06": 8.0, "DD-PBE0": 7.9, "r²SCAN's_slowest_and_fastest_cells": [5.2, 10.8]}}, "by_cell": {"cell 1": {"search": "158 pulls and 5 bands met 27 sites and 6 converged saddles, in 4,562 force calls, of which the last 3,684 gained little or nothing.", "barrier_eV": {"r²SCAN": 0.58, "r²SCAN+rVV10": 0.56, "PBEsol": 0.36, "HSE06": 0.7, "DD-PBE0": 0.75}, "r²SCAN": {"lowest_site": {"film's_bonds_changed": "none", "neighbours_Å": "none (the nearest is H at 2.68)", "guest's_Bader_charge_e": -0.0, "cell's_moment_μB": 1.0, "guest's_Hirshfeld_moment_μB": 0.73, "highest_filled_level": {"over_the_film's_valence_edge_eV": 0.88, "share_on_the_guest": 0.65}, "lowest_empty_level": {"over_the_film's_valence_edge_eV": 1.94, "share_on_the_guest": 0.65}, "film's_strain_energy_eV": 0.01, "atoms_within_3.6_Å_of_the_guest_xyz": "H -0.63 -0.41 2.57; H 2.58 -0.31 0.94; O -0.19 -2.80 0.89; H -2.45 1.51 0.82; H -0.34 2.50 2.00; O -1.59 -2.49 -1.32; H 2.17 1.08 -2.23; H -3.13 -1.12 0.71; O 2.19 2.51 0.80; Si -1.68 -3.01 0.22; C -0.86 -1.33 3.14; H 1.34 -2.83 -1.60"}, "highest_top": {"distance_from_the_lowest_site_Å": 10.3, "film's_bonds_changed_since_then": "none", "neighbours_Å": "H 2.05, H 2.10", "guest's_Bader_charge_e": -0.03, "cell's_moment_μB": 1.0, "guest's_Hirshfeld_moment_μB": 0.58, "highest_filled_level": {"over_the_film's_valence_edge_eV": 2.12, "share_on_the_guest": 0.5}, "lowest_empty_level": {"over_the_film's_valence_edge_eV": 2.98, "share_on_the_guest": 0.5}, "film's_strain_energy_eV": 0.28, "atoms_within_3.6_Å_of_the_guest_xyz": "H -1.44 -1.36 0.53; H 0.51 -0.84 -1.85; O 0.40 2.48 1.28; H 2.55 0.65 1.05; C 1.49 -0.72 -2.35; C 2.71 1.25 0.14; C -2.39 -1.47 1.10; O -2.01 2.34 0.28; Si 2.88 0.05 -1.31; Si -1.17 2.45 1.70; Si 1.73 2.80 0.39; O 1.08 -3.14 0.61; H 1.32 -0.03 -3.18; H -0.53 0.80 3.31; C -1.51 1.06 2.91"}, "hops": [{"top_eV": 0.23, "neighbours_at_the_top_Å": "H 2.06, H 2.07", "next_site_eV": 0.1, "neighbours_there_Å": "none (the nearest is H at 2.43)", "guest_moves_Å": 4.3, "film's_largest_move_Å": 0.1}, {"top_eV": 0.19, "top_is": "the highest point of a pull or a band, as no saddle converged", "neighbours_at_the_top_Å": "none (the nearest is H at 2.61)", "next_site_eV": 0.09, "neighbours_there_Å": "O 2.54", "guest_moves_Å": 6.0, "film's_largest_move_Å": 0.2, "lesser_sites_passed": 4}, {"top_eV": 0.58, "neighbours_at_the_top_Å": "H 2.05, H 2.10", "next_site_eV": 0.33, "neighbours_there_Å": "H 2.25", "guest_moves_Å": 3.8, "film's_largest_move_Å": 0.4}], "film's_bonds_changed_at_the_end": "none", "lasting_change_in_the_film_eV": 0.0}}, "cell 2": {"search": "130 pulls and 8 bands met 23 sites and 5 converged saddles, in 4,333 force calls, of which the last 3,636 gained little or nothing.", "barrier_eV": {"r²SCAN": 1.04, "r²SCAN+rVV10": 1.02, "PBEsol": 0.98, "HSE06": 0.98, "DD-PBE0": 0.96}, "r²SCAN": {"lowest_site": {"film's_bonds_changed": {"broken": {"Si–C": 1}}, "neighbours_Å": "C 2.12, Si 2.31", "guest's_Bader_charge_e": -0.43, "cell's_moment_μB": 1.0, "guest's_Hirshfeld_moment_μB": 0.38, "highest_filled_level": {"over_the_film's_valence_edge_eV": 2.19, "share_on_the_guest": 0.36}, "lowest_empty_level": {"over_the_film's_valence_edge_eV": 3.38, "share_on_the_guest": 0.35}, "film's_strain_energy_eV": 4.06, "atoms_within_3.6_Å_of_the_guest_xyz": "C 0.00 -1.27 -1.70; Si -1.62 1.63 0.18; H -0.24 -2.03 1.55; H -1.03 -1.59 -1.79; H 0.62 -2.12 -1.43; O 2.35 -1.98 0.89; O -1.29 2.77 -0.95; Si 0.51 -0.38 -3.19; H -3.30 0.09 -0.77; C -0.13 -3.11 1.42; C -1.58 2.52 1.78; C -3.34 1.00 -0.16; O 3.23 -0.63 -1.19; H -0.56 2.85 2.01; O -0.45 0.90 -3.39; O 1.15 3.39 -0.05"}, "highest_top": {"distance_from_the_lowest_site_Å": 3.0, "film's_bonds_changed_since_then": "none", "neighbours_Å": "C 2.29, Si 2.44", "guest's_Bader_charge_e": -0.24, "cell's_moment_μB": 1.0, "guest's_Hirshfeld_moment_μB": 0.64, "highest_filled_level": {"over_the_film's_valence_edge_eV": 2.29, "share_on_the_guest": 0.56}, "lowest_empty_level": {"over_the_film's_valence_edge_eV": 3.69, "share_on_the_guest": 0.53}, "film's_strain_energy_eV": 1.48, "atoms_within_3.6_Å_of_the_guest_xyz": "C 2.13 0.61 0.57; Si 0.55 1.87 1.47; H 2.34 -0.36 1.02; H -1.82 1.89 0.63; C -1.30 2.17 1.55; Si 2.64 0.83 -1.19; O -0.50 -1.61 2.55; O 1.72 1.97 -1.86; H 2.73 1.33 1.14; H -1.93 -1.85 -1.89; O 2.63 -0.51 -2.12; O 0.86 -3.21 0.95; O 1.07 3.29 0.80"}, "hops": [{"top_eV": 1.04, "neighbours_at_the_top_Å": "C 2.29, Si 2.44", "next_site_eV": 0.16, "neighbours_there_Å": "none (the nearest is H at 2.45)", "guest_moves_Å": 5.1, "film's_largest_move_Å": 2.6, "lesser_sites_passed": 1}, {"top_eV": 0.27, "neighbours_at_the_top_Å": "none (the nearest is H at 2.50)", "next_site_eV": 0.27, "neighbours_there_Å": "none (the nearest is H at 2.46)", "guest_moves_Å": 5.4, "film's_largest_move_Å": 0.1, "lesser_sites_passed": 2}], "film's_bonds_changed_at_the_end": {"made": {"Si–C": 1}}, "lasting_change_in_the_film_eV": 0.0}}, "cell 3": {"search": "94 pulls and 8 bands met 36 sites and 5 converged saddles, in 2,660 force calls, until nothing was left to try.", "barrier_eV": {"r²SCAN": 0.3, "r²SCAN+rVV10": 0.3, "PBEsol": 0.17, "HSE06": 0.33, "DD-PBE0": 0.34}, "r²SCAN": {"lowest_site": {"film's_bonds_changed": "none", "neighbours_Å": "none (the nearest is H at 2.32)", "guest's_Bader_charge_e": -0.01, "cell's_moment_μB": 1.0, "guest's_Hirshfeld_moment_μB": 0.66, "highest_filled_level": {"over_the_film's_valence_edge_eV": 1.36, "share_on_the_guest": 0.54}, "lowest_empty_level": {"over_the_film's_valence_edge_eV": 2.34, "share_on_the_guest": 0.54}, "film's_strain_energy_eV": 0.03, "atoms_within_3.6_Å_of_the_guest_xyz": "H -0.54 -1.83 -1.32; H -2.29 0.80 -0.67; H 1.70 -0.21 2.07; O 1.63 2.18 0.53; H 0.35 0.74 2.67; H 0.10 2.03 -2.05; H -2.01 0.49 2.15; C 1.44 0.61 2.76; H 0.40 -2.68 1.68; C -0.79 -2.00 -2.39; H 1.76 1.51 -2.29; H -1.70 -1.42 -2.58; C 1.13 2.39 -2.16; C -3.19 1.40 -0.44"}, "highest_top": {"distance_from_the_lowest_site_Å": 1.8, "film's_bonds_changed_since_then": "none", "neighbours_Å": "O 2.53", "guest's_Bader_charge_e": -0.05, "cell's_moment_μB": 1.0, "guest's_Hirshfeld_moment_μB": 0.62, "highest_filled_level": {"over_the_film's_valence_edge_eV": 1.95, "share_on_the_guest": 0.5}, "lowest_empty_level": {"over_the_film's_valence_edge_eV": 2.88, "share_on_the_guest": 0.51}, "film's_strain_energy_eV": 0.1, "atoms_within_3.6_Å_of_the_guest_xyz": "H -1.44 -1.09 1.57; H -1.79 -0.86 -1.36; H 1.06 -0.94 1.98; H -2.27 0.65 -0.60; O 2.45 0.63 -0.10; H 0.73 0.50 -2.64; C -2.67 -0.25 -1.08; H 0.19 2.98 -1.01; Si 2.32 1.74 -1.29; C 2.15 -1.02 2.12; Si 2.92 0.50 1.46; C -2.49 -1.36 1.83; C 1.77 0.82 -2.77; H 2.49 -1.82 1.46"}, "hops": [{"top_eV": 0.3, "neighbours_at_the_top_Å": "O 2.53", "next_site_eV": 0.05, "neighbours_there_Å": "none (the nearest is H at 2.53)", "guest_moves_Å": 3.9, "film's_largest_move_Å": 0.1}, {"top_eV": 0.11, "neighbours_at_the_top_Å": "none (the nearest is H at 2.31)", "next_site_eV": 0.05, "neighbours_there_Å": "none (the nearest is H at 2.64)", "guest_moves_Å": 3.1, "film's_largest_move_Å": 0.1}, {"top_eV": 0.1, "top_is": "the highest point of a pull or a band, as no saddle converged", "neighbours_at_the_top_Å": "none (the nearest is H at 2.39)", "next_site_eV": 0.01, "neighbours_there_Å": "O 2.52", "guest_moves_Å": 3.8, "film's_largest_move_Å": 0.0}, {"top_eV": 0.1, "top_is": "a site with next to no barrier beside it", "neighbours_at_the_top_Å": "O 2.54", "next_site_eV": 0.1, "neighbours_there_Å": "O 2.54", "guest_moves_Å": 4.3, "film's_largest_move_Å": 0.1, "lesser_sites_passed": 1}], "film's_bonds_changed_at_the_end": "none", "lasting_change_in_the_film_eV": 0.0}}}, "run_times": ["further relaxations at one charge, in r²SCAN at the searches' cutoff, in our DFT code, 3 runs (129 atoms): 84 to 129 s each on one H100.", "a stretch of the search for hops, in r²SCAN at the searches' cutoff, in our DFT code, 3 runs (129 atoms): 512 to 880 s each on one H100.", "single points in r²SCAN, with the search for lower states, in our DFT code, 7 runs (128 to 129 atoms): 83 to 526 s each on 8 vCPUs (AMD EPYC 9755).", "single points in r²SCAN, then r²SCAN+rVV10, then PBEsol, with the search for lower states, in our DFT code, 7 runs (129 atoms): 180 to 271 s each on 8 vCPUs (AMD EPYC 9755).", "single points in HSE06, then DD-PBE0, with the search for lower states, in our DFT code, 7 runs (129 atoms): 25 to 38 s each on one H100.", "relaxations of the film with the guest taken out, in r²SCAN at the searches' cutoff, in our DFT code, 3 runs (128 atoms): 127 to 287 s each on 4 vCPUs (AMD EPYC 9755)."]}